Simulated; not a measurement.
{"formula": "Sc3Ag4Ge2Si2", "space_group": "Immm", "property": "relaxed structure and formation energy", "method": {"name": "r²SCAN", "program": "dft", "known_error": "On alloys and other crystals with few anions or none in our tests, it missed measured formation enthalpies by 0.05 eV per atom and volumes by 1.5% on average. Its competing phases and elements may have used any of our builds. Put on one zero, their energies agreed within 0.13 meV per atom in nine of ten, but about one magnetic run in fifty ended in another state."}, "notes": ["A learned potential took the relaxation's first steps, and DFT finished it. No distortion of lower symmetry was looked for, except any that an order of spins or orbitals brings, so the crystal may be unstable against one.", "The hull is built from a list of measured and predicted phases of these elements, in the same method. Most of those were relaxed by a learned potential and then loosely by DFT, which in a few left the potential's cell as it was.", "In our tests the cohesive energies of 22 transition metals missed by 0.4 eV per atom on average, and a compound carries its elements' errors in proportion.", "The states at the Fermi level are averaged over about 0.1 eV.", "A label such as Sc1 counts that element's sites, in the structure's order.", "The formation energy is relative to hcp Sc (ferromagnetic in r²SCAN, unlike the real metal; the moments lower that metal by about 40 meV per Sc atom), fcc Ag, diamond Ge and diamond Si.", "Our list of phases has no other structure of this formula, so none was compared."], "structure": {"cell": {"a": 4.115, "b": 6.968, "c": 13.784}, "sites": [["Sc", "2a", 0, 0, 0], ["Sc", "4j", 0.5, 0, 0.3769], ["Ag", "8l", 0, 0.3001, 0.3254], ["Ge", "4h", 0, 0.1837, 0.5], ["Si", "4i", 0, 0, 0.2162]], "relaxed_in": "r²SCAN", "before_relaxation": {"source": "a calculated one from the Open Quantum Materials Database", "space_group": "Immm", "cell": {"a": 4.14, "b": 7, "c": 13.938}, "sites": [["Sc", "2a", 0, 0, 0], ["Sc", "4j", 0.5, 0, 0.3775], ["Ag", "8l", 0, 0.2992, 0.3257], ["Ge", "4h", 0, 0.1852, 0.5], ["Si", "4i", 0, 0, 0.2162]]}}, "values": {"formation_energy_eV_per_atom": -0.408, "energy_above_hull_meV_per_atom": 79, "cohesive_energy_eV_per_atom": 4.1, "band_gap_eV": 0.0, "states_at_fermi_level_per_eV_per_atom": 0.24, "unenhanced_sommerfeld_coefficient_mJ_per_K2_per_mol_of_atoms": 0.56, "density_g_per_cm3": 6.45, "volume_Å3_per_atom": 17.96, "magnetic_order": "none", "dimensions_of_bonding": 3, "is_polar": false, "nearest_neighbours_Å": {"Ag–Ge": 2.54, "Ag–Si": 2.55, "Sc–Ge": 2.96, "Sc–Si": 2.98}, "neighbours": {"Sc1": "2 Si at 2.98 Å, 4 Ge at 3.01 Å and 8 Ag at 3.46 Å", "Sc2": "4 Ge at 2.96 Å, 6 Ag (4 at 3.02 and 2 at 3.12 Å), 2 Si at 3.02 Å and 1 Sc at 3.39 Å", "Ag": "1 Ge at 2.54 Å, 3 Si (2 at 2.55 and 1 at 2.58 Å), 3 Ag (1 at 2.79 and 2 at 3.01 Å) and 5 Sc (2 at 3.02, 1 at 3.12 and 2 at 3.46 Å)", "Ge": "2 Ag at 2.54 Å, 1 Ge at 2.56 Å and 6 Sc (4 at 2.96 and 2 at 3.01 Å)", "Si": "6 Ag (4 at 2.55 and 2 at 2.58 Å) and 3 Sc (1 at 2.98 and 2 at 3.02 Å)"}, "lowest_mixture_of_other_formulas": [{"formula": "Sc3Ag3Ge2Si", "space_group": "P-62m", "share_of_atoms": 0.818, "formation_energy_eV_per_atom": -0.595, "structure_is_by_analogy": true}, {"formula": "Ag", "share_of_atoms": 0.091}, {"formula": "Si", "share_of_atoms": 0.091}], "energy_above_that_mixture_meV_per_atom": 79}, "notes_on_the_results": {"notes": ["No lower state came from starting with parallel spins."]}, "run_times": {"relaxation_and_ground_state": ["The learned potential PET-MAD, first guess at the structure, which DFT may not use (11 atoms): 9 s on 4 vCPUs (AMD EPYC).", "r²SCAN single point, 5 runs (11 atoms): from 6 s (160 k-points, light settings) to 12 s (432 k-points) on 4 vCPUs (AMD EPYC), summing to 46 s.", "r²SCAN relaxation, 2 runs (11 atoms): 11 s (192 k-points, 5 steps) and 12 s (432 k-points, 4 steps) on 16 vCPUs (Intel Xeon).", "r²SCAN single point with band energies (11 atoms, 240 k-points, bands at 171 k-points): 11 s on 16 vCPUs (Intel Xeon).", "Together these used 13 vCPU-minutes."]}}